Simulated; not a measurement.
{"formula": "CuSbS2", "space_group": "Pnma", "property": "lattice thermal conductivity", "of": {"temperature_K": 300}, "method": {"name": "the phonons' Boltzmann equation with three-phonon, four-phonon and isotope scattering, and wave-like tunnelling between branches, on forces from r²SCAN+rVV10", "program": "The DFT code, phono3py 4.13 and FourPhonon 1.3, with our own scripts for the force constants", "known_error": "In our test of r²SCAN+rVV10 near 300 K on 14 crystals of layers or chains, and none of molecules, it was typically a factor of 1.4 from the measured value, and mostly too high."}, "notes": ["The conductivity is a mean over directions, for the perfect lattice as it is at 0 K, whether or not that survives to this temperature.", "The force constants were fitted to the forces in 86 randomly displaced supercells, with Born charges found by perturbation theory with r²SCAN.", "Across weak bonds the value is the least sure: in three layered crystals, other random supercells moved it by 11 to 24%, and the ratio of the best direction to the worst by up to 37%.", "The strongest bonds set the cubic forces' share, which says little of a loosely held atom.", "The carriers' medians are weighted by the heat that each mode carries, and that of the free path needn't be the product of the other two. These medians follow whichever modes still carry the heat, so more scattering can raise them.", "The carriers' speed along a direction is only its part that way, and the figures that name no direction are of the mean.", "Branches are counted from the lowest at each wavevector.", "The phonons' mesh has 405 wavevectors, and a listed mode's share of the heat is that of all its equivalent wavevectors together. The modes nearest Γ also stand for the longer waves that the mesh misses, so their shares, and those of the lowest frequencies, depend on the mesh.", "Tunnelling between branches is in the conductivity, and is left out of the shares of the heat and of the medians.", "The grains' walls are taken to scatter every phonon. The values by axis within one grain have the bulk crystal's tunnelling.", "An element's sites are numbered in the order in which the structure lists them.", "Wavevectors q are in the reciprocal axes of the conventional cell.", "The values leave out spin–orbit coupling.", "The remaining notes are on the crystal's structure and ground state.", "r²SCAN+rVV10 puts Cu's and Ag's filled d levels too high, so such a compound's gap is typically 0.6 to 1.1 eV too narrow, and can close."], "caution": "The crystal's structure or ground state is in some doubt; see the notes after the results.", "values": {"conductivity_W_per_m_K": 3.5, "conductivity_by_axis_W_per_m_K": {"a": 3.7, "b": 4.8, "c": 2.0}, "isotopically_pure_conductivity_W_per_m_K": 3.5, "conductivity_in_100_nm_grains_W_per_m_K": 2.0, "conductivity_by_axis_within_one_100_nm_grain_W_per_m_K": {"a": 2.0, "b": 2.9, "c": 1.1}, "frequency_below_which_heat_is_carried_in_100_nm_grains_cm-1": {"50%": 45, "90%": 90}, "percent_of_heat_by_the_lowest_three_branches_in_100_nm_grains": 50, "lattice_thermal_diffusivity_mm2_per_s": 1.9, "isochoric_heat_capacity_MJ_per_m3_K": 1.87, "heat_carriers": {"median_free_path_nm": 72, "median_speed_km_per_s": 2.1, "median_lifetime_ps": 33, "percent_of_heat_capacity_that_carries_half_the_heat": 0.54}, "heat_carriers_along_the_best_direction": {"median_speed_km_per_s": 1.7, "median_lifetime_ps": 24, "percent_of_heat_capacity_that_carries_half_the_heat": 0.55}, "heat_carriers_along_the_worst_direction": {"median_speed_km_per_s": 1.4, "median_lifetime_ps": 37, "percent_of_heat_capacity_that_carries_half_the_heat": 0.19}, "frequency_below_which_heat_is_carried_cm-1": {"50%": 37, "90%": 71}, "percent_of_heat_by_frequency_cm-1": {"0 to 20": 14, "20 to 30": 27, "30 to 40": 20, "40 to 50": 13, "50 to 60": 11, "60 to 70": 6, "70 to 80": 3, "80 to 90": 2, "90 to 100": 1, "over 100": 5}, "percent_of_heat_by_branch": {"1": 19, "2": 30, "3": 17, "4": 8, "5": 5, "6": 4, "7 to 48": 17}, "modes_that_carry_the_most_heat": [{"branch": 3, "at": "q = (1/9, 0, 0)", "equivalent_wavevectors": 2, "frequency_cm-1": 29, "speed_km_per_s": 4.6, "lifetime_ps": 61, "percent_of_heat": 4.0}, {"branch": 3, "at": "q = (0, 1/15, 0)", "equivalent_wavevectors": 2, "frequency_cm-1": 27, "speed_km_per_s": 4.4, "lifetime_ps": 70, "percent_of_heat": 3.9}, {"branch": 2, "at": "q = (1/9, 1/15, 0)", "equivalent_wavevectors": 4, "frequency_cm-1": 24, "speed_km_per_s": 2.7, "lifetime_ps": 95, "percent_of_heat": 3.6}, {"branch": 2, "at": "q = (0, 1/15, 0)", "equivalent_wavevectors": 2, "frequency_cm-1": 15, "speed_km_per_s": 2.5, "lifetime_ps": 180, "percent_of_heat": 3.2}, {"branch": 2, "at": "q = (1/9, 1/15, 1/3)", "equivalent_wavevectors": 8, "frequency_cm-1": 29, "speed_km_per_s": 2.3, "lifetime_ps": 54, "percent_of_heat": 3.1}, {"branch": 3, "at": "q = (1/9, 1/15, 0)", "equivalent_wavevectors": 4, "frequency_cm-1": 37, "speed_km_per_s": 3.9, "lifetime_ps": 37, "percent_of_heat": 2.9}, {"branch": 2, "at": "q = (1/9, 0, 0)", "equivalent_wavevectors": 2, "frequency_cm-1": 15, "speed_km_per_s": 2.3, "lifetime_ps": 170, "percent_of_heat": 2.8}, {"branch": 2, "at": "q = (0, 1/15, 1/3)", "equivalent_wavevectors": 4, "frequency_cm-1": 23, "speed_km_per_s": 2.3, "lifetime_ps": 70, "percent_of_heat": 2.3}], "heat_capacity_weighted_anharmonic_linewidth_percent_of_frequency": 3.5, "cubic_forces_at_classical_thermal_displacements_percent_of_harmonic": 22, "four_phonon_percent_of_heat_carrying_phonons_scattering": 15, "tunnelling_percent_of_conductivity": 4}, "structure": {"cell": {"a": 6.045, "b": 3.772, "c": 14.41}, "sites": [["Cu", "4c", 0.2458, 0.25, 0.1736], ["Sb", "4c", 0.2738, 0.25, 0.9364], ["S", "4c", 0.1216, 0.25, 0.3224], ["S", "4c", 0.378, 0.25, 0.5986]], "relaxed_in": "r²SCAN+rVV10", "starting_structure": "a measured one from the Crystallography Open Database"}, "measured": ["The measured thermal conductivity of the lattice is 1.5 W/(m K), at 300 K (quoted by Skoug, thesis, 2011).", "Defects scatter too, so a real sample's value tends to lie below a perfect crystal's."], "ground_state": {"method": "r²SCAN+rVV10", "program": "dft", "energy_above_hull_meV_per_atom": 2, "magnetic_order": "none"}, "notes_on_the_results": {"notes": ["The conductivity would be 18% higher without four-phonon scattering, and unchanged in the relaxation-time approximation.", "Our own correction for the longest sound waves, which phono3py's mesh samples poorly, gives 16% of the conductivity.", "Tunnelling isn't calculated again for the mean values without four-phonon scattering, with one isotope of each element and in grains, but is held at 0.13 W/(m K).", "By the fitted force constants, the lowest optical mode at Γ is 33 cm⁻¹, moving the atoms mostly along b, with 78% of its kinetic energy on Sb and 15% on S (12% on S1); and the lowest mode of the waves that double the cell, at q = (0, 0, 1/2), is 23 cm⁻¹, moving the atoms mostly along b, with 62% of its kinetic energy on Sb, 21% on S (12% on S1) and 18% on Cu. Under 40 cm⁻¹ the fit can be off by tens of cm⁻¹, and can hide a weak instability.", "A separate calculation of its harmonic spectrum, by frozen waves, found no imaginary mode at its own wavevectors.", "The remaining notes are on the crystal's structure and ground state.", "Learned potentials relaxed some other structures of this formula and put them higher, and DFT didn't calculate them, so one may still be lower."]}, "run_times": {"this_property": ["Drawing of randomly displaced supercells: 2 s on 4 vCPUs (AMD EPYC).", "r²SCAN+rVV10 single point, 90 runs: from 9 s (48 atoms, 5 k-points) to 81 s (80 atoms, 16 k-points) on 16 vCPUs, summing to 34 min.", "r²SCAN DFPT permittivity and Born charges with their ground state (16 atoms, 80 k-points, further k-points of its own for the field's response): 79 s on 16 vCPUs (AMD EPYC).", "phono3py and FourPhonon, phonon Boltzmann transport with three-phonon scattering and randomly sampled four-phonon processes, after a fit of force constants to given forces (16 atoms, 405 three-phonon q-points): 3.1 min on 16 vCPUs (AMD EPYC).", "Together these used 10 vCPU-hours."]}}